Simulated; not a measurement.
{"material": "amorphous SiO₂/largely crystalline HfO₂ with an oxide layer of 75% Mo and 25% Gd", "family": "dipole layers between amorphous silica and largely crystalline hafnia", "design": {"dopant": "Mo", "codopant": "Gd", "share": 25}, "added_cations_1e14_per_cm2": {"Gd": 1.81, "Mo": 5.44}, "method": "Learned potentials made this structure. NEP89 quenched the two films, and PET-MAD relaxed them, and then, with every mass set to 25 u, melted the middle of the stack at 5000 K, held it at 3200 K for 4.5 ps, cooled it to 1400 K in 9 ps and then to 100 K, and relaxed it. r²SCAN in VASP at 420 eV (PAW, Γ point, dipole correction) then relaxed it for up to 12 steps, towards 0.12 eV/Å. Atoms tagged 0 stayed where the potentials put them, and those tagged 2 moved as one body. A threshold shift is the vacuum step of a blank, which is the same stack with a layer of HfO₂, less this stack's. The learned potential is poor for open 4f shells, so it melted Y in place of Gd, and only the DFT relaxation tells the two apart. There Gd is trivalent, with its 4f electrons held in the core, so their levels are left out of the gap. Our DFT code has no PAW file of Eu, Gd or Yb with 4f in the core, so VASP calculated these cells. The undoped ones are our DFT code's.", "check_against_measurements": "This method missed its check: for six elements, differences between mean shifts were 0.32 V off, where 0.25 was allowed and predicting no change gives 0.44. That supports a large change's direction, and not its size. The other quantities are unchecked. Measured with Gd alone, in other stacks: about −0.35 V from a cap of unknown dose, though +0.11 V without the gate's silicon overlayer (Caraveo-Frescas et al., Applied Physics Letters, 2012). No measured shift was compared for Mo.", "limits": "There is no silicon channel, gate metal or fixed charge, and the layer was put at the interface by hand. The potentials have no explicit long-range electrostatics. PET-MAD's energies favour large dipoles more than r²SCAN's do, so it probably exaggerates differences between layers. The slab's free faces can set its gap. The melt's height is fixed by an assumed volume for each oxide, which the added thickness mostly repeats.", "note": "This is one small glass. Its step scatters from glass to glass by 0.6 to 1.2 V, depending on the layer, so only the mean of many is a prediction. A state's shares are of its weight inside VASP's PAW spheres, and another division would give other shares.", "zero_of_the_shifts": "The blank only adds HfO₂ to HfO₂, which should shift nothing, yet its vacuum step lies 0.26 ± 0.05 V from that of the stack with no layer, for an unknown cause. So the zero of these shifts is unsure by about that much, and those from the blank were mostly more negative than the measured ones.", "threshold_shift_of_all_cells_V": {"mean": -0.372, "standard_error": 0.076, "cells": 127, "mean_from_the_stack_with_no_layer": -0.111}, "r2SCAN": {"vacuum_step_hafnia_less_silica_eV": -3.135, "slab_gap_eV": 0.677, "highest_filled_state_shares": {"O": 0.96, "Si": 0.01, "Hf": 0.0, "Mo": 0.0, "Gd": 0.03}, "lowest_empty_state_shares": {"O": 0.22, "Si": 0.0, "Hf": 0.06, "Mo": 0.71, "Gd": 0.0}, "threshold_shift_V": 1.31, "largest_force_left_eV_per_angstrom": 0.114, "dopants": {"Gd": {"effective_coordination_number": 4.36, "oxygen_bond_angstrom": 2.238, "share_of_its_oxygens_on_Si": 0.55, "share_of_its_oxygens_on_Hf": 0.18}, "Mo": {"effective_coordination_number": 4.01, "oxygen_bond_angstrom": 1.798, "share_of_its_oxygens_on_Si": 0.08, "share_of_its_oxygens_on_Hf": 0.52}}, "Si_O_Si_bridges": 45, "oxygens_on_one_Si": 6, "O_O_bonds": 0}, "structure_from_the_learned_potentials": {"cell_angstrom": [10.5, 10.5, 30.0], "elements": "O Si O O O O O O Si Si O O O Si O O O Si O O Si O O O Si Si O Si Si Si Si O O O O O O Si Si O Si O Si O O O O O Si Si O O O Si O O O Si O O Si O Si O O Si Si O O O O O Hf O O O Hf O O O O O O O O O Hf O Hf O O O O O O O Hf O O O O O Hf O Hf O O O Hf O Hf Hf Hf O O O Hf O Hf Hf O O O Hf Hf O Hf O Hf O O Hf O O O Hf O Hf Hf Hf O Hf O O O Mo O O O Mo O Mo O O O O Gd O O O O O Mo Gd Mo Mo O O O O O O O", "tags": "11000011000111110101000110110001100010001001010111000100100101010110100021211122221122221212212211122111121222221212111121122122212211111212211111111111111111111111111111111", "positions_angstrom": [[10.352, 3.665, 15.66], [0.751, 1.209, 9.192], [7.84, 9.416, 5.524], [8.157, 5.403, 7.313], [1.144, 0.239, 5.77], [3.814, 4.537, 5.511], [7.615, 9.299, 10.103], [6.688, 0.99, 9.576], [5.002, 1.686, 6.046], [2.759, 5.348, 6.474], [5.724, 2.92, 5.3], [2.206, 0.819, 12.602], [5.073, 9.601, 10.133], [2.013, 10.046, 11.602], [4.578, 2.183, 12.672], [5.228, 7.333, 11.556], [7.448, 3.324, 8.821], [4.531, 3.358, 11.474], [1.737, 1.59, 7.893], [0.912, 9.04, 12.151], [8.158, 5.497, 5.685], [0.932, 2.723, 5.572], [3.029, 6.828, 5.892], [0.278, 2.465, 10.125], [8.886, 5.676, 12.535], [9.995, 9.21, 8.576], [10.055, 8.519, 10.035], [9.586, 3.378, 10.867], [6.322, 9.556, 6.09], [4.019, 7.942, 6.508], [8.679, 4.283, 8.363], [5.564, 5.672, 9.717], [9.327, 4.619, 9.773], [1.177, 5.092, 6.372], [6.14, 9.698, 7.708], [0.122, 8.522, 5.528], [8.953, 9.53, 12.417], [4.744, 5.787, 8.37], [5.435, 4.437, 5.755], [9.903, 0.354, 8.626], [5.94, 5.927, 11.289], [5.652, 0.36, 5.429], [0.051, 3.935, 6.15], [2.88, 3.312, 11.487], [9.838, 3.474, 7.545], [5.105, 2.948, 10.03], [8.956, 8.503, 7.564], [2.156, 2.89, 14.046], [9.947, 8.517, 11.674], [6.164, 2.377, 8.944], [4.578, 7.365, 7.944], [5.369, 8.294, 5.676], [9.338, 4.465, 5.196], [4.896, 8.893, 11.581], [8.583, 6.984, 5.285], [2.973, 9.179, 6.417], [1.654, 0.208, 10.15], [1.333, 9.26, 6.374], [5.412, 1.902, 7.591], [8.434, 2.348, 11.269], [9.041, 8.372, 5.942], [3.346, 9.167, 11.82], [1.845, 1.586, 6.273], [3.303, 5.979, 17.497], [5.596, 4.886, 7.317], [2.906, 2.24, 12.738], [6.421, 9.884, 9.271], [3.397, 1.702, 5.863], [9.738, 7.012, 12.224], [3.217, 5.222, 8.056], [0.969, 8.95, 7.931], [6.674, 5.241, 5.056], [6.44, 7.846, 24.518], [4.079, 9.583, 21.274], [10.396, 6.108, 24.891], [7.899, 2.6, 14.913], [8.05, 9.739, 19.599], [9.38, 2.598, 21.298], [2.338, 9.604, 24.938], [5.142, 9.596, 24.887], [2.656, 4.349, 23.114], [10.437, 4.36, 22.928], [6.563, 9.571, 21.018], [6.618, 2.662, 21.022], [2.338, 6.098, 24.932], [7.912, 0.85, 23.127], [6.438, 0.847, 24.514], [7.584, 9.6, 24.944], [0.345, 4.238, 20.745], [10.443, 0.851, 22.931], [9.163, 6.293, 21.007], [10.388, 2.611, 24.882], [2.662, 0.849, 23.123], [8.472, 5.518, 14.087], [5.193, 7.841, 22.929], [7.915, 7.854, 23.133], [2.961, 9.461, 19.534], [6.968, 4.524, 19.25], [7.132, 7.671, 19.352], [5.186, 4.346, 22.921], [2.332, 2.603, 24.933], [3.363, 3.005, 17.303], [5.382, 0.855, 20.805], [9.324, 9.584, 21.286], [3.041, 2.778, 19.333], [10.445, 7.865, 22.938], [1.832, 0.877, 15.653], [7.909, 4.355, 23.121], [3.776, 6.098, 23.405], [7.579, 2.6, 24.933], [9.027, 6.104, 23.417], [1.188, 4.352, 24.511], [2.857, 6.136, 19.533], [5.191, 0.842, 22.926], [1.401, 9.681, 20.903], [5.141, 6.092, 24.883], [5.541, 7.823, 20.862], [9.917, 0.978, 16.011], [0.26, 7.92, 20.716], [8.984, 8.184, 17.042], [5.137, 2.599, 24.88], [8.143, 9.854, 17.526], [1.744, 4.398, 19.249], [1.194, 7.854, 24.521], [1.189, 0.853, 24.516], [1.224, 6.097, 21.004], [3.778, 9.599, 23.41], [7.584, 6.097, 24.942], [9.022, 2.604, 23.408], [6.644, 6.059, 21.084], [10.394, 9.612, 24.902], [3.773, 2.6, 23.403], [4.082, 2.645, 21.22], [5.893, 4.645, 16.576], [3.883, 0.836, 19.358], [8.059, 2.546, 19.576], [9.315, 0.911, 19.418], [6.434, 4.348, 24.509], [0.17, 0.82, 20.864], [9.031, 9.604, 23.422], [2.663, 7.852, 23.126], [5.494, 4.354, 20.885], [1.4, 2.392, 20.62], [9.364, 4.326, 19.406], [4.252, 7.87, 19.356], [8.027, 5.984, 19.547], [7.499, 5.826, 11.63], [1.712, 7.816, 19.243], [5.171, 4.71, 12.037], [1.449, 10.164, 16.896], [1.267, 0.375, 18.525], [8.121, 1.283, 16.035], [7.173, 0.116, 15.152], [6.785, 0.876, 19.353], [5.104, 9.02, 15.716], [2.934, 9.376, 17.272], [8.03, 4.637, 15.878], [5.872, 9.518, 12.791], [4.302, 4.381, 19.31], [9.578, 8.238, 19.087], [7.824, 2.401, 17.486], [8.488, 6.196, 17.706], [6.247, 8.566, 14.568], [7.629, 0.415, 11.695], [0.591, 2.312, 14.849], [4.092, 4.592, 16.649], [10.149, 1.889, 13.536], [0.288, 8.852, 16.424], [4.056, 6.092, 21.265], [9.823, 4.373, 12.151], [3.611, 4.751, 15.053], [7.82, 8.008, 15.465], [5.716, 7.029, 14.119]]}, "structure_after_r2SCAN": {"cell_angstrom": [10.5, 10.5, 30.0], "elements": "O Si O O O O O O Si Si O O O Si O O O Si O O Si O O O Si Si O Si Si Si Si O O O O O O Si Si O Si O Si O O O O O Si Si O O O Si O O O Si O O Si O Si O O Si Si O O O O O Hf O O O Hf O O O O O O O O O Hf O Hf O O O O O O O Hf O O O O O Hf O Hf O O O Hf O Hf Hf Hf O O O Hf O Hf Hf O O O Hf Hf O Hf O Hf O O Hf O O O Hf O Hf Hf Hf O Hf O O O Mo O O O Mo O Mo O O O O Gd O O O O O Mo Gd Mo Mo O O O O O O O", "tags": "11000011000111110101000110110001100010001001010111000100100101010110100021211122221122221212212211122111121222221212111121122122212211111212211111111111111111111111111111111", "positions_angstrom": [[10.284, 3.786, 15.601], [0.75, 1.217, 9.172], [7.84, 9.416, 5.524], [8.157, 5.403, 7.313], [1.144, 0.239, 5.77], [3.814, 4.537, 5.511], [7.615, 9.353, 10.09], [6.546, 1.001, 9.645], [5.002, 1.686, 6.046], [2.759, 5.348, 6.474], [5.724, 2.92, 5.3], [2.027, 0.942, 12.56], [5.044, 9.468, 10.082], [1.98, 10.109, 11.603], [4.444, 2.207, 12.58], [5.108, 7.301, 11.629], [7.448, 3.324, 8.821], [4.466, 3.403, 11.4], [1.737, 1.59, 7.893], [0.926, 9.045, 12.14], [8.158, 5.497, 5.685], [0.932, 2.723, 5.572], [3.029, 6.828, 5.892], [0.3, 2.476, 10.12], [8.88, 5.693, 12.508], [9.995, 9.21, 8.576], [10.04, 8.537, 10.042], [9.603, 3.391, 10.838], [6.322, 9.556, 6.09], [4.019, 7.942, 6.508], [8.679, 4.283, 8.363], [5.571, 5.717, 9.721], [9.328, 4.639, 9.771], [1.177, 5.092, 6.372], [6.14, 9.698, 7.708], [0.122, 8.522, 5.528], [8.955, 9.492, 12.446], [4.744, 5.787, 8.37], [5.435, 4.437, 5.755], [9.903, 0.354, 8.626], [5.906, 5.942, 11.298], [5.652, 0.36, 5.429], [0.051, 3.935, 6.15], [2.809, 3.424, 11.386], [9.838, 3.474, 7.545], [5.054, 3.036, 9.961], [8.956, 8.503, 7.564], [2.058, 3.069, 13.914], [9.96, 8.508, 11.672], [6.141, 2.398, 8.937], [4.578, 7.365, 7.944], [5.369, 8.294, 5.676], [9.338, 4.465, 5.196], [4.855, 8.88, 11.567], [8.583, 6.984, 5.285], [2.973, 9.179, 6.417], [1.651, 0.215, 10.131], [1.333, 9.26, 6.374], [5.412, 1.902, 7.591], [8.453, 2.354, 11.215], [9.041, 8.372, 5.942], [3.369, 9.345, 11.9], [1.845, 1.586, 6.273], [3.184, 6.256, 17.424], [5.596, 4.886, 7.317], [2.783, 2.345, 12.626], [6.386, 9.889, 9.269], [3.397, 1.702, 5.863], [9.778, 6.989, 12.18], [3.217, 5.222, 8.056], [0.969, 8.95, 7.931], [6.674, 5.241, 5.056], [6.439, 8.135, 24.397], [4.06, 9.864, 21.17], [10.395, 6.396, 24.77], [7.744, 2.717, 14.89], [8.02, 10.005, 19.52], [9.363, 2.882, 21.188], [2.337, 9.893, 24.817], [5.142, 9.884, 24.766], [2.655, 4.637, 22.993], [10.436, 4.648, 22.807], [6.528, 9.859, 20.924], [6.572, 2.927, 20.912], [2.337, 6.387, 24.811], [7.911, 1.138, 23.006], [6.437, 1.136, 24.393], [7.583, 9.889, 24.823], [0.313, 4.523, 20.649], [10.442, 1.139, 22.81], [9.134, 6.584, 20.962], [10.387, 2.9, 24.761], [2.661, 1.138, 23.002], [8.48, 5.59, 14.07], [5.192, 8.129, 22.808], [7.914, 8.142, 23.012], [2.93, 9.75, 19.443], [6.929, 4.78, 19.166], [7.111, 7.955, 19.295], [5.185, 4.634, 22.801], [2.331, 2.892, 24.812], [3.214, 3.273, 17.227], [5.352, 1.137, 20.694], [9.306, 9.873, 21.197], [2.989, 3.057, 19.242], [10.444, 8.153, 22.817], [1.789, 1.083, 15.576], [7.908, 4.644, 23.0], [3.775, 6.386, 23.284], [7.578, 2.889, 24.812], [9.026, 6.392, 23.296], [1.188, 4.641, 24.39], [2.817, 6.424, 19.438], [5.19, 1.131, 22.806], [1.377, 9.977, 20.816], [5.14, 6.38, 24.762], [5.52, 8.108, 20.744], [9.84, 1.133, 15.97], [0.24, 8.212, 20.634], [8.974, 8.413, 16.993], [5.136, 2.887, 24.759], [8.078, 10.078, 17.46], [1.71, 4.681, 19.19], [1.193, 8.142, 24.4], [1.188, 1.141, 24.395], [1.184, 6.377, 20.903], [3.777, 9.888, 23.289], [7.583, 6.385, 24.821], [9.021, 2.893, 23.287], [6.61, 6.327, 20.978], [10.393, 9.9, 24.781], [3.772, 2.888, 23.282], [4.05, 2.936, 21.124], [5.749, 4.87, 16.488], [3.843, 1.125, 19.275], [8.018, 2.803, 19.463], [9.269, 1.174, 19.336], [6.433, 4.636, 24.389], [0.144, 1.096, 20.75], [9.03, 9.892, 23.301], [2.662, 8.14, 23.005], [5.453, 4.618, 20.763], [1.358, 2.667, 20.516], [9.32, 4.643, 19.333], [4.217, 8.15, 19.266], [7.995, 6.237, 19.496], [7.469, 5.868, 11.646], [1.694, 8.109, 19.195], [5.155, 4.702, 12.029], [1.432, 10.371, 16.83], [1.209, 0.602, 18.452], [8.049, 1.397, 15.991], [7.212, 0.199, 15.03], [6.75, 1.144, 19.258], [5.133, 9.061, 15.621], [2.948, 9.631, 17.228], [7.946, 4.773, 15.878], [5.888, 9.497, 12.739], [4.253, 4.647, 19.203], [9.554, 8.524, 19.032], [7.849, 2.67, 17.425], [8.431, 6.474, 17.664], [6.301, 8.612, 14.493], [7.644, 0.436, 11.717], [0.524, 2.459, 14.75], [3.957, 4.855, 16.563], [10.027, 1.956, 13.501], [0.297, 9.024, 16.411], [4.041, 6.367, 21.158], [9.8, 4.37, 12.148], [3.449, 5.019, 14.976], [7.899, 8.158, 15.412], [5.851, 7.027, 14.12]]}, "run_times": ["melt and quench of 2 cells with the learned potential PET-MAD, 64 runs (173 atoms): 2,677 to 6,083 s each on 4 vCPUs (AMD EPYC, Intel Xeon).", "r²SCAN relaxation in VASP, 128 runs (173 atoms): 1,698 to 10,120 s each on 16 vCPUs (AMD EPYC, Intel Xeon).", "HSE06 single point in VASP, 4 runs (173 atoms): 1,449 to 2,208 s each on 16 vCPUs (AMD EPYC, Intel Xeon)."]}